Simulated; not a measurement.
{"formula": "MgNiO3", "space_group": "Pnma", "property": "surface energy and band edges", "of": {"face": "(1 0 0)", "termination": "2 O, with Mg at 0.64 Å beneath it as cut"}, "method": {"name": "r²SCAN+U (U = 2.4 eV on Ni) on a slab, with HSE06 for the band edges that are marked so", "program": "dft", "known_error": "In our tests on ten faces, ionisation energies were on average 0.4 eV off in HSE06 and 0.8 in r²SCAN, and up to 1.1 and 1.7 too low (MgO), and seven faces' affinities 0.3 and 0.4 eV off on average, and up to 0.9 and 1.2; the surface energy is untested. No slab in those tests had a U."}, "notes": ["The slab has no spin, so any moment that Ni would take up at the face is left out.", "The band edges given are the crystal's own.", "The surface stress is rough: in our test on one face of a metal, it went from 0.8 to 1.9 N/m with the mesh and the thickness.", "The cut breaks 17.5 Mg–O (2.04 to 2.22 Å) and 11.6 Ni–O (1.86 Å) bonds per nm², for the two new faces together.", "With a U, the d or f electrons at a face may have several states, and no other was sought.", "The slab is bare and stoichiometric. A learned potential (PET-OMat) chose its cut and starting positions, from which r²SCAN+U relaxed it, with its middle held. A reconstruction may have been missed.", "The remaining notes are on the crystal's structure and ground state.", "In a compound of low-spin Fe, Co or Ni without moments, the gap in r²SCAN+U can be too wide as well as too narrow."], "caution": "Some of these results are doubtful; see the notes after them.", "structure": {"cell": {"a": 5.105, "b": 7.073, "c": 4.861}, "sites": [["Mg", "4c", 0.0731, 0.25, 0.4749], ["Ni", "4a", 0, 0, 0], ["O", "4c", 0.4451, 0.25, 0.6305], ["O", "8d", 0.1981, 0.5681, 0.6912]], "relaxed_in": "r²SCAN+U (U = 2.4 eV on Ni)", "starting_structure": "a guess, made by putting other elements into a known structure and scaling its cell", "slab": {"atoms": 80, "thickness_A": 20.4, "surface_cell": {"a": 4.86, "b": 7.07, "gamma": 90.0}}}, "values": {"surface_energy_J_per_m2": 1.75, "ionisation_energy_eV": 7.08, "electron_affinity_eV": 6.7, "ionisation_energy_hse06_eV": 7.69, "electron_affinity_hse06_eV": 6.58, "work_function_eV": 6.68, "gap_at_face_eV": 0.0, "tensile_surface_stress_averaged_over_directions_N_per_m": 0.0, "outer_atoms_move_out_from_slab_middle_A": {"O": -0.17}}, "ground_state": {"method": "r²SCAN+U", "program": "dft", "energy_above_hull_meV_per_atom": 172, "magnetic_order": "none"}, "notes_on_the_results": {"notes": ["The face has states of its own at the Fermi level. Moments or a larger reconstruction could open a gap and lower the energy.", "The band edges in HSE06 rest on its gap for the crystal, of 1.11 eV. If this gap lies between the filled and the empty d levels of Ni, HSE06 may overstate it, since in pyrite it sets such levels over 1 eV farther apart than GW does (Zhang and Jiang, 2021, Front. Chem. 9, 747972).", "HSE06 was run on a mesh that is coarse for a slab with no gap, so its band edges are less sure.", "Another cut of this face, which the learned potential puts about as low or lower, wasn't calculated to the end or failed a check.", "The remaining notes are on the crystal's structure and ground state.", "Another structure of this formula, one built by analogy with a form of MgMnO₃, in space group R-3, lies 94 meV per atom below the crystal."]}, "run_times": {"this_property": ["The learned potential PET-OMat, first guess at the structure, which DFT may not use (20 atoms): 9 s on 4 vCPUs (Intel Xeon).", "The learned potential PET-OMat, screening and relaxations of candidate slabs, 4 runs: from 1.8 min (at most 128 atoms, 1 face) to 14 min (at most 128 atoms, 13 faces) on 16 vCPUs (AMD EPYC), summing to 26 min.", "r²SCAN+U single point, 18 runs: from 13 s (40 atoms, 20 k-points, cell with vacuum) to 4.8 min (100 atoms, 88 k-points, cell with vacuum) on 16 vCPUs (AMD EPYC), summing to 25 min.", "r²SCAN+U single point, 3 runs (20 atoms): from 15 s to 16 s (both of those: 168 k-points) on 4 vCPUs (AMD EPYC), summing to 47 s.", "r²SCAN+U relaxation in a fixed cell, 8 runs (cell with vacuum): from 33 s (40 atoms, 25 k-points, 6 steps) to 9.6 min (100 atoms, 48 k-points, 9 steps) on 16 vCPUs (AMD EPYC), summing to 21 min.", "HSE06 single point with band energies (20 atoms, 96 k-points, bands at 6 k-points): 35 s on 16 vCPUs (AMD EPYC).", "r²SCAN+U single point with band energies (20 atoms, 96 k-points, bands at 1 k-point): 11 s on 4 vCPUs (AMD EPYC).", "r²SCAN+U single point with band energies, 2 runs (cell with vacuum): 98 s (80 atoms, 24 k-points, bands at 22 k-points) and 2.2 min (60 atoms, 132 k-points, bands at 28 k-points) on 16 vCPUs (AMD EPYC).", "HSE06 single point, 3 runs (cell with vacuum): from 1.8 min (40 atoms, 20 k-points) to 2.9 min (60 atoms, 12 k-points) on 16 vCPUs (AMD EPYC), summing to 7.0 min.", "Together these used 23 vCPU-hours.", "These runs were for 4 cuts of its faces together."]}}